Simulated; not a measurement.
{"film": "Pt", "face": "Pt(111)", "precursor": "Pt(acac)2", "co_reactants": ["H2O"], "abbreviations": {"Hacac": "acetylacetone (enol), C5H8O2", "acac": "acetylacetonate, C5H7O2"}, "about": "A calculated cycle of thermal atomic layer deposition (ALD), in growth on one face of the film itself, so it says nothing of nucleation on another material. Its values are calculated, and use a measurement only where they say so. The precursor and the process may never have been tried, and volatility wasn't calculated. * marks an adsorbed species, (g) a gas and (s) a solid. Formulas show which atoms are joined, and no multiple bonds.", "caveat": "In rev-vdW-DF2's tests of this slab with Cl, CO and an adatom, a finer k-mesh than the energies' moved an energy of adsorption by up to 0.02 eV (1.5%), a wider cell (where the site was the same) by 0.03 eV (1.7%), and more held layers by 0.04 eV (2.7%), where the percentages are of those energies' mean size.", "series": ["Thermal ALD on Pt(111) with H2O, in which the metal's precursor changes", "Thermal ALD on Pt(111) from Pt(acac)2, in which the co-reactant changes", "Thermal ALD from Pt(acac)2 and H2O, in which the film or its face changes"], "conditions": "Pt(acac)2 at 10 Pa for 2 s, then H2O at 100 Pa for 10 s, each followed by 5 s in vacuum.", "method": {"slab": "The slab was cut from the crystal at rev-vdW-DF2's lattice (a = 3.954 Å), and is 6.8 Å thick, with its lowest 50% of atoms held.", "dft": "Plane-wave PAW DFT in our DFT code. Each adsorbed fragment and each step was calculated alone on a slab about 11 to 14 Å wide. Learned potentials proposed poses and paths, and rev-vdW-DF2 gave the structures and the adsorbates' harmonic vibrations. r²SCAN+rVV10, optB88-vdW and RPBE are single points on those. optB88-vdW is close kin to rev-vdW-DF2, so their agreement shows little. RPBE has no dispersion, and can leave a molecule unbound on those structures, which acts as a false barrier to its landing, so its kinetics means little for bulky precursors.", "network": "The steps were listed by rule: the loss of each ligand, the scissions of small fragments, chosen transfers of H and of ligands, and the ways to volatile products. A step outside that list may be faster. A metal complex or silane that any of our cycles doses is taken only in the pose in which it lands, even where a step makes it on the face. Some have a form that is lower by 0.2 to about 2 eV, so such a step can be far too slow. A larger ligand breaks down only by the one or two routes that a rough search with the learned potential PET-MAD found easiest, and takes H in one order. That choice matters: for one Ru precursor, adding other cycles' carbon fragments cut the growth 7 to 600 times, and the precursor's own deposition thousands of times.", "rates": "Harmonic transition-state theory, on the adsorbates' own modes less a saddle's lowest, with those under 50 cm⁻¹ raised to that, and ideal gases with their full entropy. There's no tunnelling, and equivalent paths count once. Diffusion and a molecule's landing in its adsorbed state are assumed to have no barrier. An atom joins or leaves a solid, with no barrier, as a bare adatom. On a flat face a lone one usually lies well above the solid, so the last ligand may leave more easily at a real step or island. A metal atom can also do so with one of the face's O, as at a kink, and in a further run with one halogen. Either can give etching, which may or may not be real. Where DFT's layers of a compound film's own elements, or of Al or Zn, gather into islands, atoms also pass straight between those and the solids, which can speed etching as well as growth, though a step's values are a lone adatom's. Other atoms first have to leave theirs.", "simulation": "Our own mean-field rate equations, with 15 sites a nm² and nothing fitted to measurements, ran from the clean face for up to 100 cycles. Residues can go on building up for thousands, so even a growth that isn't marked as still changing may later fall, or stop. By-products never return, one with a metal, Si or B but no C or H leaves no faster than its vapour pressure in that functional allows (where it isn't also a reactant, and the calculated solids and 100 Pa of O2 can make it up; RPBE's is often many powers of ten above the others', and can give false etching), and the face keeps its structure. In a cycle, residues stay on top and block the face, and a solid that their chemical potentials favour is only noted. The precursor was also run by itself, on the steps that all its cycles on this face share, and once more with its metal's carbides, nitrides, oxides and phosphides free to grow and one atomic layer of the film within reach. Any carbon of its own can also become graphite, with no barrier, in a third such run, and in no other. In those three its own O, and its N except on a nitride, are crowded as its other fragments are. No other solid has a surface of its own, so the model can miss the growth of an oxide that ends a real window. The cycles ended sooner only where they repeated exactly, or were very slow to integrate. Any others are marked as still changing if their deposit varied by over 5% plus 0.005 atoms a nm² in the last 30, unless they swing. A swing's mean can depend on the time steps. Bare foreign adatoms that are under 1e-20 a site name no solid, unless the face also holds islands of them, or bare carbon chains.", "crowding": "A fragment's binding weakens as in DFT's layers of it, or of one with the same two or more atoms other than H, and steeply beyond the densest, which a small cell can make too sharp for a large ligand. Any other, and NH3, is raised by the layer's spreading pressure times its van der Waals footprint, and if it's volatile by at most its binding. Any attraction in DFT's layers is left out, unless single atoms gather into islands. A gas with a calculated vapour pressure counts as volatile above 1e-4 Pa, a sharp switch that can itself start or stop the growth. Only this cycle's own layers lend their curves, so another cycle on this face may crowd the same fragment differently. A molecule that may lie on top of the layer takes almost no room, so one that evaporates slowly can pile up past a layer. A metal complex's saddle is raised as its reactants are, and any other by the mean of its two sides. There are no hydrogen bonds between unlike species, so NH3 and H2O are hindered too much. In 5678 of our rev-vdW-DF2 calculations of a fragment or a saddle in a layer of another, made after this rule was chosen, the mean rise was 0.52 eV, and 0.80 eV by this rule, whose mean error was 0.50 eV (77% of the rises' mean size). 40% of those layers were of O, CO, Cl or F, and 75% on pure metals. A full layer can jam, since a step's products need their whole size in it, which can give a false lack of growth. Growth can be very sensitive to those sizes: making one residue 7% smaller cut one cycle's a hundredfold, and giving fragments that differ only in H their own sizes, in place of one, moved some onsets by over 200 K, in several functionals alike. The model also assumes that H crowds only H, that bare metal atoms crowd only each other, that a co-reactant's own O, N, halogen, Si, B, Al or Zn species crowd only each other (but for O beside a halide or oxide precursor), and that all the rest crowd each other. In DFT's layers those groups do crowd each other. The assumption stands in for a real layer's defects and for reactions on top of it, so the groups' amounts can add up to more than a real face holds. One further run has a single group. Where a layer was calculated in two cells, and its lone fragment binds more strongly in the wider one than in the narrower, that gain is left out, as is any smaller repulsion."}, "checks_against_measurements": ["This model missed our pass mark against published processes (70% of each outcome right, and temperatures within 50 K, better than guessing their median and 75% in order). So did an earlier version, whose cases guided its changes. It ran at its own doses, on flat faces, and is fitted to no case, but wasn't built blind to any. Growth counted, self-limited or not, at any temperature that the paper tried, unless one foreign solid stayed favoured. The figures are rev-vdW-DF2's. Its new cases are too few for a pass. Of 6 processes that grew the metal, it grew it in 3, but all of those are just old cases with one more dose. In 6 that grew an oxide or a nitride, it grew no metal, but nothing else either. For 7 precursors, its temperatures of decomposition were a mean 219 K from the published ones (42% of the absolute temperature; +162 K with its sign), or 120 K (23%; +40 K) if their carbon can become graphite, against 85 K for guessing their median. Many of the published ones are only upper bounds, and one is disputed. On the old cases, which are no test of the changes, it grew the metal in 19 of the 24 that did (RPBE in 4, and rev-vdW-DF2 in 2 if every adsorbate crowds every other), and wrongly in 3 of the 11 that didn't. It was off by 78 K (16%; +58 K) in 18 lowest reported temperatures of growth, against 47 K for guessing, and by 267 K (50%; +255 K) in 8 of decomposition, or 126 K (24%; +37 K) with graphite, against 86 K. Temperatures outside 50 to 650 °C count as those ends, and without graphite 9 of the 15 precursors didn't decompose below 650 °C. Most of the processes that grew the metal burn the ligands of Ru, Rh or Ir, and none confirms the model's growth from a chloride, or of a silicide or an aluminide.", "The model also missed our pass mark on published processes for Co, Cu, Ni, Pt, W and four nitrides, with no silicide or aluminide among them. They were listed beforehand, but the model was then changed after runs on closely related cycles, and a few weren't calculated. In rev-vdW-DF2 it grew the metal in 13 of 15 that did (7 if every adsorbate crowds every other, and 4 in RPBE), though two of those were only a Cu precursor's own decomposition. The count stayed at 13 until more of nitrogen's steps were added, which made it 14, but that came after these results had been seen, so the gain is no test. It grew the metal in just 2 of 12 more that had been set aside as poorer tests. It grew a conducting nitride in 2 of 10 that did, and only from 450 °C. Of 28 that gave an oxide, another nitride or nothing, it wrongly grew the conductor in 11 (4 with that crowding), and nothing in 14. With O₂ or O₃ as the only co-reactant, all 12 processes of Co, Cu, Ni and W really gave oxides, but it gave the metal in 7. It was off by a mean 122 K (23% of the absolute temperature; +89 K with its sign) in 11 lowest reported temperatures of growth, most of all on the nitrides, against 79 K for guessing their median. In 11 temperatures of decomposition, many only bounds and none on Cu or Ni, it was off by 264 K (51%; +264 K), or 135 K (26%; +84 K) with graphite, against 66 K. Those figures count as 650 °C the 2 that didn't grow below that, and the 7 that didn't decompose (1 with graphite).", "Against the tabulated enthalpies of 26 whole reactions of 12 precursors (halides, carbonyls and RuO₄), for each molecule of precursor, the mean absolute error was 1.57 eV (47% of the mean size) in rev-vdW-DF2, 1.59 (47%) in r²SCAN+rVV10, 1.94 (57%) in optB88-vdW and 1.76 (52%) in RPBE. Every one was too far uphill in every method, so the methods' spread doesn't show this error. VASP repeated three of them in all but RPBE, and was a further 0.05 to 0.36 eV uphill (2% to 13% of the error). In rev-vdW-DF2, 93 differences between them of over 0.3 eV (5.1 on average) were 15% off, and 95% had the right sign. So rev-vdW-DF2 missed our pass mark (0.5 eV and 15%). For 3 that burn two precursors' ligands, the mean absolute error was 5.53 eV (8.9% of the mean size) in rev-vdW-DF2, 4.46 (7.1%) in r²SCAN+rVV10, 5.67 (9.1%) in optB88-vdW and 4.88 (7.8%) in RPBE. So rev-vdW-DF2 missed our pass mark (the same).", "Against 15 barriers of small molecules on Ru, Rh, Ir and NiAl, derived from measurements (three are those of functionals that match molecular beams, one of them RPBE), the mean absolute error was 0.41 eV (46% of the mean size) in rev-vdW-DF2, 0.50 (55%) in r²SCAN+rVV10, 0.35 (39%) in optB88-vdW and 0.16 (18%) in RPBE. On average rev-vdW-DF2 put the 7 from the gas 0.56 eV (77%) too low, the 5 splittings on the surface 0.29 eV (31%) too low and the 3 recombinations 0.28 eV (22%) too high. In rev-vdW-DF2, 29 differences between them of over 0.2 eV (0.87 on average) were 58% off, and 86% had the right sign. So rev-vdW-DF2 missed our pass mark (0.2 eV and 25%, with differences under 50% off and 85% right in sign). RPBE met it. Trends between faces are barely tested. No measured case had a halogen, a precursor or a large ligand, or was on Mo or a silicide.", "Against 9 binding energies of H, O and small molecules on Ru, Rh and Ir, derived from measurements, the mean absolute error was 0.33 eV (29% of the mean size) in rev-vdW-DF2, 0.49 (43%) in r²SCAN+rVV10, 0.33 (29%) in optB88-vdW and 0.29 (25%) in RPBE. In rev-vdW-DF2, all of them were too strong. RPBE's error is mostly that of NH₃ and two alkanes, which it binds too weakly or not at all. In rev-vdW-DF2, 7 differences between them of over 0.2 eV (0.61 on average) were 25% off, and 100% had the right sign. So rev-vdW-DF2 missed our pass mark (0.2 eV and 25%, with differences under 50% off and 85% right in sign). Trends between faces are barely tested. No measured case had a halogen, a precursor or a large ligand, or was on Mo or a compound."], "this_network": {"fragments": 51, "steps": {"with a saddle": 73, "with no saddle on their lowest proposed path": 2, "with an estimated top": 1, "left out for want of a value": 1}, "layers": 11, "left_out": ["CH3OH* → CH3* + OH*"]}, "how_steps_are_given": "Each functional's list is the reaction energy and the barrier (electronic, in eV), and log10 of the rate constant per second at 200, 300 and 400 °C. All are for the bare face, and count from reactants that lie apart, so crowding changes them. A rate is the constant times each reactant's coverage, and a landing's is for one site at its dose's pressure. The bonds and the prefactor are rev-vdW-DF2's, and the prefactor goes with the electronic barrier at 300 °C. The lists of fastest steps rank only scissions, chosen transfers and desorption, and not additions or most other reverse steps, which may be faster.", "cycle": {"simulation": "rev-vdW-DF2's at 375 °C", "outcome": "self-limited growth", "its last cycle's balance for each Pt atom, to two figures, without traces but with side reactions, which an endless supply of gas can make huge": "Pt(acac)2(g) + 5.8 H2O(g) → Pt(s) + 0.46 Hacac(g) + 1.8 CO2(g) + 0.27 C2H2(g) + 5.3 CO(g) + 11 H2(g)", "route": "One closed route along that cycle's net flows, for one unit of Pt. Others run beside it, so its net reaction needn't be the balance.", "net": {"reaction": "Pt(acac)2(g) + 6 H2O(g) → Pt(s) + 10 CO(g) + 13 H2(g)", "electronic energy, and free energy at 200, 300 and 400 °C with each gas at 1 bar, in eV": {"rev-vdW-DF2": [15.26, 1.8, -0.37, -2.55], "r²SCAN+rVV10": [16.96, 3.5, 1.33, -0.85], "optB88-vdW": [14.41, 0.95, -1.22, -3.41], "RPBE": [13.42, -0.04, -2.21, -4.39]}, "agreement": "The functionals disagree on the sign at 300 °C, where they differ by up to 3.54 eV, or 276% of its mean size.", "by_other_methods": {"about": "Enthalpy at 298 K, partly from measurement. The gases and the solid's free atoms are in each method, in Gaussians, with rev-vdW-DF2's vibrations. The atoms condense by their elements' measured enthalpies of sublimation (CRC Handbook, 2000), and a compound forms from its elements in rev-vdW-DF2. It has no spin–orbit coupling, whose lowering of a heavy atom would put deposition further downhill. No rate or simulation uses it. Against the tabulated enthalpies of 12 reductions of gaseous halides and oxides by H₂, the mean absolute error was 0.46 eV (20% of the mean size) in ωB97M-V, 0.55 (23%) in ωB97M(2) and 0.35 (15%) in CCSD(T). So ωB97M-V missed our pass mark (0.5 eV and 15%). On the 26 reactions by which the slabs' methods were checked, the mean absolute error was 0.72 eV (21% of the mean size) in ωB97M-V, 0.85 (25%) in ωB97M(2) and 0.32 (9.4%) in CCSD(T). On the 3 that burn ligands, the mean absolute error was 1.68 eV (2.7% of the mean size) in ωB97M-V, 1.68 (2.7%) in ωB97M(2) and 0.32 (2.1%) in CCSD(T) (on the 1 that gave a value). No scored case had Rh or Ir.", "enthalpy_at_25_°C_eV": {"CCSD(T)": 9.65, "ωB97M-V": 10.13, "ωB97M(2)": 10.14}}}, "doses": [{"dose": "Pt(acac)2", "sum": "Pt(acac)2(g) → Pt(s) + 4 CO(g) + 7 H2(g) + 6 C*", "steps": [{"step": "Pt(acac)2(g) → Pt(acac)2*", "rev-vdW-DF2": [-2.47, 0.0, 3.6, 3.6, 3.5], "r²SCAN+rVV10": [-3.2, 0.0, 3.6, 3.6, 3.5], "optB88-vdW": [-2.62, 0.0, 3.6, 3.6, 3.5], "RPBE": [0.64, 0.64, -11.1, -9.8, -8.8]}, {"step": "Pt(acac)2* → Pt(CH3C(O)CHC(CH2)O)(acac)* + H*", "rev-vdW-DF2": [-0.35, 0.69, 6.0, 7.0, 7.7], "r²SCAN+rVV10": [-0.57, 0.59, 7.0, 7.9, 8.5], "optB88-vdW": [-0.18, 0.86, 4.1, 5.5, 6.5], "RPBE": [0.06, 1.07, 1.9, 3.7, 4.9], "bonds_at_the_saddle": "C–H 1.46 Å", "log10_prefactor": 13.1}, {"step": "Pt(CH3C(O)CHC(CH2)O)(acac)* → Pt(acac)* + CH3C(O)CHC(CH2)O*", "note": "Its top is the highest of several saddles.", "rev-vdW-DF2": [0.57, 1.1, 4.0, 6.0, 7.4], "r²SCAN+rVV10": [0.66, 1.15, 3.4, 5.5, 7.0], "optB88-vdW": [0.58, 1.09, 4.1, 6.1, 7.5], "RPBE": [-0.47, 0.61, 9.2, 10.3, 11.1], "bonds_at_the_saddle": "Pt–O 3.10 Å", "log10_prefactor": 15.7}, {"step": "Pt(acac)* → Pt(CH3C(O)CHC(CH2)O)* + H*", "rev-vdW-DF2": [-0.24, 0.79, 4.6, 5.8, 6.6], "r²SCAN+rVV10": [-0.56, 0.58, 6.8, 7.6, 8.1], "optB88-vdW": [-0.11, 0.93, 3.1, 4.6, 5.6], "RPBE": [0.76, 1.76, -5.8, -2.8, -0.7], "bonds_at_the_saddle": "C–H 1.45 Å", "log10_prefactor": 12.7}, {"step": "Pt(CH3C(O)CHC(CH2)O)* → Pt* + CH3C(O)CHC(CH2)O*", "rev-vdW-DF2": [0.56, 0.97, 3.5, 5.2, 6.5], "r²SCAN+rVV10": [0.46, 1.0, 3.2, 5.0, 6.3], "optB88-vdW": [0.63, 1.0, 3.1, 5.0, 6.3], "RPBE": [0.55, 0.95, 3.7, 5.4, 6.6], "bonds_at_the_saddle": "Pt–O 3.02 Å", "log10_prefactor": 13.8}, {"step": "CH3C(O)CHC(CH2)O* → CH2C(O)CHC(CH2)O* + H*", "times": "2", "rev-vdW-DF2": [-0.08, 0.82, 5.0, 6.2, 7.1], "r²SCAN+rVV10": [-0.27, 0.74, 5.9, 7.0, 7.8], "optB88-vdW": [0.04, 0.94, 3.7, 5.2, 6.2], "RPBE": [0.34, 1.2, 0.9, 2.9, 4.3], "bonds_at_the_saddle": "C–H 1.45 Å", "log10_prefactor": 13.4}, {"step": "CH2C(O)CHC(CH2)O* → CH2C(O)CHC(CH)O* + H*", "times": "2", "rev-vdW-DF2": [0.14, 0.85, 5.7, 7.0, 8.0], "r²SCAN+rVV10": [0.17, 0.95, 4.7, 6.2, 7.4], "optB88-vdW": [0.23, 0.93, 4.9, 6.4, 7.5], "RPBE": [-0.01, 0.68, 7.5, 8.6, 9.4], "bonds_at_the_saddle": "C–H 1.53 Å", "log10_prefactor": 14.6}, {"step": "CH2C(O)CHC(CH)O* → CH2C(O)CHCO* + CH*", "times": "2", "rev-vdW-DF2": [-0.7, 0.82, 5.0, 6.4, 7.4], "r²SCAN+rVV10": [-0.83, 0.81, 5.1, 6.5, 7.5], "optB88-vdW": [-0.67, 0.91, 4.1, 5.6, 6.8], "RPBE": [-0.7, 0.93, 3.8, 5.4, 6.5], "bonds_at_the_saddle": "C–C 1.84 Å", "log10_prefactor": 13.6}, {"step": "CH2C(O)CHCO* → CH2C(CH)O* + CO*", "times": "2", "rev-vdW-DF2": [-0.48, 0.91, 5.0, 6.7, 7.9], "r²SCAN+rVV10": [-0.47, 1.04, 3.7, 5.6, 6.9], "optB88-vdW": [-0.45, 0.88, 5.4, 7.0, 8.1], "RPBE": [-0.73, 0.64, 7.9, 9.1, 9.9], "bonds_at_the_saddle": "C–C 2.17 Å", "log10_prefactor": 14.7}, {"step": "CH2C(CH)O* → CH2C(C)O* + H*", "times": "2", "rev-vdW-DF2": [-0.04, 0.49, 9.2, 9.9, 10.4], "r²SCAN+rVV10": [-0.17, 0.42, 10.0, 10.6, 11.0], "optB88-vdW": [0.06, 0.59, 8.1, 9.0, 9.6], "RPBE": [0.03, 0.58, 8.2, 9.1, 9.7], "bonds_at_the_saddle": "C–H 1.48 Å", "log10_prefactor": 14.2}, {"step": "CH2C(C)O* → CH2CO* + C*", "times": "2", "rev-vdW-DF2": [-0.34, 0.68, 6.0, 7.3, 8.1], "r²SCAN+rVV10": [-0.52, 0.62, 6.6, 7.7, 8.5], "optB88-vdW": [-0.31, 0.73, 5.4, 6.7, 7.7], "RPBE": [-0.22, 0.82, 4.5, 6.0, 7.1], "bonds_at_the_saddle": "C–C 1.99 Å", "log10_prefactor": 13.2}, {"step": "CH2CO* → CHCO* + H*", "times": "2", "rev-vdW-DF2": [-0.06, 0.71, 6.5, 7.6, 8.4], "r²SCAN+rVV10": [-0.18, 0.64, 7.2, 8.2, 8.9], "optB88-vdW": [0.07, 0.83, 5.2, 6.5, 7.5], "RPBE": [0.08, 0.85, 5.0, 6.4, 7.4], "bonds_at_the_saddle": "C–H 1.49 Å", "log10_prefactor": 13.8}, {"step": "CHCO* → CO* + CH*", "times": "2", "rev-vdW-DF2": [-1.0, 0.75, 6.0, 7.4, 8.3], "r²SCAN+rVV10": [-1.16, 0.69, 6.7, 7.9, 8.8], "optB88-vdW": [-0.95, 0.79, 5.6, 7.0, 8.0], "RPBE": [-0.95, 0.76, 5.9, 7.3, 8.2], "bonds_at_the_saddle": "C–C 1.87 Å", "log10_prefactor": 13.9}, {"step": "CO* → CO(g)", "times": "4", "rev-vdW-DF2": [1.92, 1.92, -3.7, -0.2, 2.2], "r²SCAN+rVV10": [2.15, 2.15, -6.1, -2.2, 0.5], "optB88-vdW": [1.82, 1.82, -2.6, 0.7, 2.9], "RPBE": [1.41, 1.41, 1.8, 4.3, 6.0], "log10_prefactor": 16.7}, {"step": "CH* → C* + H*", "times": "4", "rev-vdW-DF2": [0.46, 1.2, 1.6, 3.6, 5.1], "r²SCAN+rVV10": [0.29, 1.1, 2.6, 4.5, 5.8], "optB88-vdW": [0.55, 1.3, 0.5, 2.8, 4.4], "RPBE": [0.61, 1.36, -0.1, 2.2, 3.9], "bonds_at_the_saddle": "C–H 1.54 Å", "log10_prefactor": 14.2}, {"step": "2 H* → H2*, with no saddle by assumption", "times": "7", "note": "Many starts of H2* fell apart as they relaxed on the learned potential PET-MAD, so the simulation lets it split and rejoin with no saddle, beside any path that has one. DFT didn't test that.", "reaction_energy_eV": {"rev-vdW-DF2": 0.86, "r²SCAN+rVV10": 1.13, "optB88-vdW": 0.69, "RPBE": 0.65}}, {"step": "H2* → H2(g)", "times": "7", "rev-vdW-DF2": [0.06, 0.06, 11.6, 11.6, 11.5], "r²SCAN+rVV10": [0.08, 0.08, 11.4, 11.4, 11.3], "optB88-vdW": [0.07, 0.07, 11.5, 11.5, 11.4], "RPBE": [-0.04, 0.0, 12.7, 12.4, 12.3], "log10_prefactor": 12.1}, {"step": "Pt* → Pt(s)", "reaction_energy_eV": {"rev-vdW-DF2": -1.16, "r²SCAN+rVV10": -1.13, "optB88-vdW": -1.11, "RPBE": -1.03}}]}, {"dose": "H2O", "sum": "6 H2O(g) + 6 C* → 6 CO(g) + 6 H2(g)", "steps": [{"step": "H2O(g) → H2O*", "times": "6", "rev-vdW-DF2": [-0.4, 0.0, 5.3, 5.2, 5.2], "r²SCAN+rVV10": [-0.54, 0.0, 5.3, 5.2, 5.2], "optB88-vdW": [-0.41, 0.0, 5.3, 5.2, 5.2], "RPBE": [0.01, 0.01, 2.9, 3.2, 3.4]}, {"step": "H2O* → OH* + H*", "times": "6", "rev-vdW-DF2": [0.59, 0.89, 3.5, 4.9, 5.8], "r²SCAN+rVV10": [0.45, 0.9, 3.4, 4.8, 5.8], "optB88-vdW": [0.66, 0.91, 3.3, 4.7, 5.7], "RPBE": [0.82, 1.0, 2.4, 3.9, 5.0], "bonds_at_the_saddle": "O–H 1.67 Å", "log10_prefactor": 12.7}, {"step": "OH* + C* → COH*", "times": "6", "rev-vdW-DF2": [-1.29, 0.71, 5.7, 7.0, 7.9], "r²SCAN+rVV10": [-1.1, 0.84, 4.3, 5.8, 6.9], "optB88-vdW": [-1.31, 0.71, 5.7, 7.0, 8.0], "RPBE": [-1.55, 0.61, 6.8, 7.9, 8.7], "bonds_at_the_saddle": "C–O 2.21 Å", "log10_prefactor": 13.3}, {"step": "COH* → CO* + H*", "times": "6", "rev-vdW-DF2": [-0.48, 0.95, 4.2, 5.7, 6.8], "r²SCAN+rVV10": [-0.52, 1.0, 3.7, 5.3, 6.4], "optB88-vdW": [-0.47, 0.98, 3.9, 5.5, 6.6], "RPBE": [-0.48, 1.01, 3.6, 5.2, 6.4], "bonds_at_the_saddle": "O–H 1.31 Å", "log10_prefactor": 14.1}, {"step": "CO* → CO(g)", "times": "6", "values": "as above"}, {"step": "2 H* → H2*, with no saddle by assumption", "times": "6", "values": "as above"}, {"step": "H2* → H2(g)", "times": "6", "values": "as above"}]}]}, "competing_reactions": {"fastest_steps_of_each_reactant_and_ligand": {"Pt(acac)2*": [{"step": "Pt(acac)2* → Pt(CH3C(O)CHC(CH2)O)(acac)* + H*", "values": "as above"}, {"step": "Pt(acac)2* → Pt(acac)* + acac*", "note": "Its top is the highest of several saddles.", "rev-vdW-DF2": [0.47, 1.03, 4.3, 6.1, 7.5], "r²SCAN+rVV10": [0.54, 1.06, 3.9, 5.8, 7.2], "optB88-vdW": [0.58, 1.06, 4.0, 5.9, 7.3], "RPBE": [-0.31, 0.65, 8.4, 9.5, 10.3], "bonds_at_the_saddle": "Pt–O 3.32 Å", "log10_prefactor": 15.2}, {"step": "Pt(acac)2* + H* → Pt(acac)* + Hacac*", "note": "Its top is the highest of several saddles.", "rev-vdW-DF2": [0.18, -1.5, 0.9, 2.6], "r²SCAN+rVV10": [0.35, 1.47, -2.9, -0.3, 1.6], "optB88-vdW": [0.24, 1.39, -2.1, 0.4, 2.2], "RPBE": [-0.61, 1.58, -4.1, -1.2, 0.8], "bonds_at_the_saddle": "Pt–O 2.02 Å, O–H 1.28 Å", "log10_prefactor": 12.7}, {"step": "Pt(acac)2* → Pt(acac)2(g)", "rev-vdW-DF2": [2.47, 2.47, -5.4, -0.9, 2.2], "r²SCAN+rVV10": [3.2, 3.2, -13.3, -7.4, -3.3], "optB88-vdW": [2.62, 2.62, -7.1, -2.2, 1.1], "RPBE": [-0.64, 0.0, 13.0, 13.1, 13.1], "log10_prefactor": 20.8}], "H2O*": [{"step": "H2O* → H2O(g)", "rev-vdW-DF2": [0.4, 0.4, 11.0, 11.5, 11.9], "r²SCAN+rVV10": [0.54, 0.54, 9.5, 10.3, 10.8], "optB88-vdW": [0.41, 0.41, 10.9, 11.5, 11.8], "RPBE": [-0.01, 0.0, 13.0, 13.1, 13.1], "log10_prefactor": 15.1}, {"step": "acac* + H2O* → Hacac* + OH*", "rev-vdW-DF2": [0.3, 0.3, 7.9, 8.4, 8.8], "r²SCAN+rVV10": [0.27, 0.27, 8.2, 8.7, 9.1], "optB88-vdW": [0.32, 0.32, 7.6, 8.2, 8.6], "RPBE": [0.51, 0.51, 5.5, 6.5, 7.2], "bonds_at_the_saddle": "O–H 1.23 Å, O–H 1.21 Å", "log10_prefactor": 11.0}, {"step": "H2O* + O* → 2 OH*", "rev-vdW-DF2": [0.62, 0.62, 5.1, 6.2, 7.1], "r²SCAN+rVV10": [0.6, 0.6, 5.3, 6.4, 7.2], "optB88-vdW": [0.62, 0.62, 5.0, 6.2, 7.1], "RPBE": [0.71, 0.71, 4.1, 5.4, 6.4], "bonds_at_the_saddle": "O–H 1.18 Å, H–O 1.24 Å", "log10_prefactor": 11.7}], "acac*": [{"step": "acac* + H2O* → Hacac* + OH*", "values": "as above"}, {"step": "acac* → CH3C(O)CHC(CH2)O* + H*", "rev-vdW-DF2": [-0.26, 0.74, 6.9, 8.1, 8.9], "r²SCAN+rVV10": [-0.45, 0.66, 7.8, 8.8, 9.5], "optB88-vdW": [-0.17, 0.82, 6.1, 7.4, 8.3], "RPBE": [-0.11, 0.92, 5.0, 6.5, 7.5], "bonds_at_the_saddle": "C–H 1.43 Å", "log10_prefactor": 14.5}]}, "the_precursor_alone": {"about": "One dose and purge of the precursor on the clean face at 400 °C, in rev-vdW-DF2's simulation.", "gases_given_off_less_taken_up_per_nm2": {"H2(g)": 4.8, "CO(g)": 3.0, "Pt(acac)2(g)": -0.98, "Hacac(g)": 0.47, "C2H2(g)": 0.12}, "left_on_each_nm2": {"C*": 3.9, "C2*": 0.11}, "one_of_its_routes": "Pt(acac)2(g) → Pt(s) + 7/4 Hacac(g) + 1/2 CO(g) + 3/4 C*", "steps": [{"step": "Pt(acac)2(g) → Pt(acac)2*", "values": "as above"}, {"step": "Pt(acac)2* → Pt(CH3C(O)CHC(CH2)O)(acac)* + H*", "times": "1/4", "values": "as above"}, {"step": "Pt(CH3C(O)CHC(CH2)O)(acac)* → Pt(acac)* + CH3C(O)CHC(CH2)O*", "times": "1/4", "values": "as above"}, {"step": "Pt(acac)2* → Pt(acac)* + acac*", "times": "3/4", "values": "as above"}, {"step": "Pt(acac)* → Pt* + acac*", "rev-vdW-DF2": [0.57, 0.83, 4.2, 5.7, 6.7], "r²SCAN+rVV10": [0.36, 0.67, 5.9, 7.1, 7.9], "optB88-vdW": [0.7, 0.85, 3.9, 5.5, 6.5], "RPBE": [1.42, 1.49, -3.0, -0.4, 1.5], "bonds_at_the_saddle": "Pt–O 3.33 Å", "log10_prefactor": 12.9}, {"step": "CH3C(O)CHC(CH2)O* → CH2C(O)CHC(CH2)O* + H*", "times": "1/4", "values": "as above"}, {"step": "CH2C(O)CHC(CH2)O* → CH2C(O)CHC(CH)O* + H*", "times": "1/4", "values": "as above"}, {"step": "CH2C(O)CHC(CH)O* → CH2C(O)CHCO* + CH*", "times": "1/4", "values": "as above"}, {"step": "CH2C(O)CHCO* → CH2C(CH)O* + CO*", "times": "1/4", "values": "as above"}, {"step": "CH2C(CH)O* → CH2C(C)O* + H*", "times": "1/4", "values": "as above"}, {"step": "CH2C(C)O* → CH2CO* + C*", "times": "1/4", "values": "as above"}, {"step": "CH2CO* → CHCO* + H*", "times": "1/4", "values": "as above"}, {"step": "CHCO* → CO* + CH*", "times": "1/4", "values": "as above"}, {"step": "CO* → CO(g)", "times": "1/2", "values": "as above"}, {"step": "CH* → C* + H*", "times": "1/2", "values": "as above"}, {"step": "acac* + H* → Hacac*", "times": "7/4", "rev-vdW-DF2": [-0.29, 0.36, 10.2, 10.9, 11.4], "r²SCAN+rVV10": [-0.18, 0.54, 8.2, 9.3, 10.0], "optB88-vdW": [-0.33, 0.27, 11.2, 11.7, 12.0], "RPBE": [-0.3, 0.14, 12.5, 12.8, 13.0], "bonds_at_the_saddle": "O–H 1.31 Å", "log10_prefactor": 14.0}, {"step": "Hacac* → Hacac(g)", "times": "7/4", "rev-vdW-DF2": [1.22, 1.22, 6.8, 8.9, 10.4], "r²SCAN+rVV10": [1.67, 1.67, 2.0, 5.0, 7.0], "optB88-vdW": [1.22, 1.22, 6.8, 8.9, 10.4], "RPBE": [-0.52, 0.0, 13.0, 13.1, 13.1], "log10_prefactor": 19.6}, {"step": "Pt* → Pt(s)", "values": "as above"}]}, "by_thermodynamics": {"about": "Each reactant's most favourable overall reaction by itself or with the film, whatever its rate, among the calculated solids and this network's gases, by rev-vdW-DF2's free energy at 300 °C.", "Pt(acac)2": {"reaction": "Pt(acac)2(g) → Pt(s) + 9/2 C(s) + 2 CO2(g) + 7/2 CH4(g)", "electronic energy, and free energy at 200, 300 and 400 °C with each gas at 1 bar, in eV": {"rev-vdW-DF2": [-3.86, -6.95, -7.52, -8.09], "r²SCAN+rVV10": [-3.88, -6.97, -7.55, -8.11], "optB88-vdW": [-3.83, -6.92, -7.5, -8.06], "RPBE": [-3.96, -7.05, -7.63, -8.19]}, "agreement": "The functionals agree on the sign at 300 °C, where they differ by up to 0.13 eV, or 2% of its mean size."}, "H2O": "none"}, "decomposition_in_the_gas": {"method": "Single points in Gaussian bases in our DFT code, on PBE0-D3(BJ) structures, for the single steps that a search with the learned potential OrbMol-v2 found likeliest. Saddles have transition-state theory's rates, and bonds that break without one a ceiling, from rejoining at every collision. The rates are for 10 Pa of the vapour in 100 Pa of N2, and are forward ones alone, so less is lost where the products rejoin. Surfaces, chains and routes of several steps aren't counted, and can be far faster. Against 5 measured rates of silanes' and aluminium alkyls' eliminations at high pressure, the rates were off by a mean factor of 18.1 in ωB97M-V, 19.8 in PBE0-D3(BJ) and 86.0 in r²SCAN-D4. As free-energy barriers, in ωB97M-V, 8 differences between them of over 0.2 eV (0.68 on average) were 29% off, and 100% had the right sign. So ωB97M-V missed our pass mark (tenfold, with differences under 50% off and 85% right in sign). No transition metal's rate was checked, nor the slowing at low pressure. These rates aren't in the simulation.", "Pt(acac)2": {"fastest_at_400_°C": "Pt(acac)2 → Pt(acac)(CH3) + CH3C(O)CHCO", "log10 of a ceiling on the calculated channels' forward rate per second at 200, 300 and 400 °C": {"ωB97M-V": [-11.1, -5.2, -1.1], "PBE0-D3(BJ)": [-12.0, -6.0, -1.7], "r²SCAN-D4": [-11.6, -5.7, -1.6], "ωB97M(2)": [-12.4, -6.3, -2.0], "CCSD(T)": [-11.7, -5.7, -1.5]}}, "H2O": {"fastest_at_400_°C": "H2O → OH + H", "log10 of a ceiling on the calculated channels' forward rate per second at 200, 300 and 400 °C": {"ωB97M-V": [-45.4, -36.0, -29.4], "PBE0-D3(BJ)": [-44.1, -35.0, -28.5], "r²SCAN-D4": [-44.1, -34.9, -28.5], "ωB97M(2)": [-45.7, -36.3, -29.6], "CCSD(T)": [-45.7, -36.3, -29.6]}}}}, "simulated_growth": {"about": "Simulated every 25 °C. Growth is the metal's atoms a nm² in the last cycle, and counts from 0.15. It's unlimited, as in chemical vapour deposition, if it's over 30 or if a dose of the precursor by itself still deposits over a quarter as much after 200 to 1,900 s of it, on the shared steps, which lack any traps or routes that this cycle's add. That deposit may then still be changing, by tenfold or more. What one reactant deposits otherwise is named at about that share, and etching is a net loss of the metal. Such rates assume an endless supply of gas. Self-limited growth needn't be saturated, since the cycle may clear the residues that stop a reactant by itself. A window is where growth is self-limited, the metal's share of the deposit is within 9 at.% of the film's, the precursor doesn't go on depositing with its residues, and no foreign solid is named. One is named only if it's favoured at the end of every dose (in unlimited growth, of the precursor's), among the elements and the incomplete set of compounds, nearly all binary, that were calculated. The face also has to hold over one atom a nm² of each of its foreign elements, even if only in whole ligands, so a solid may be favoured within a window too. Of several, the one that gains most for each of its atoms is named, though another may be more stable. All four functionals put every checked deposition from a halide, a carbonyl or RuO4 too far uphill, by about half of its enthalpy's mean size, so a lack of growth, or etching, may be false even where they agree.", "doubt": "The precursor's carbon has no sink in the model's main runs, so any that stays shuts the face, and limits the growth by assumption. A lack of deposition by the precursor alone, or a window's upper end, is therefore no sign that it's stable. In the other limit, if its carbon can also become graphite with no barrier, which may be too easy, the precursor alone first goes on depositing at 175 °C in rev-vdW-DF2. Only bare C atoms and chains become graphite, so any other fragments can jam the face, and delay that by over 100 K. Whether rev-vdW-DF2 has a window rests on which adsorbates are assumed to crowd each other.", "rev-vdW-DF2": {"outcomes": {"50 to 225 °C": "no growth of Pt, with solid C favoured", "250 to 325 °C": "self-limited growth, with solid C favoured", "350 to 650 °C": "self-limited growth"}, "°C": [100, 150, 200, 250, 300, 350, 400], "Pt in a cycle": [0, 0, 0.01, 0.15, 0.82, 1.3, 0.99], "Pt from the precursor alone, with no sink for its carbon": [0, 0, 0, 0, 0, 0.0062, 0.0076], "Pt from the precursor alone, if its residues can form solids, and its carbon graphite, with no barrier": [0, 0.097, 10, 140, 1400, 9400, 38000], "C left in broken ligands by its first dose": [14, 10, 8.2, 9.2, 8.1, 5.5, 4.2], "at_225_°C_where_the_cycles_give_no_growth": {"left_on_each_nm2": {"CH2C*": 4.3, "CH*": 0.35, "C*": 0.18}, "most_limiting_step": "OH* + C* → COH*, in the dose and purge of H2O. Its barrier on the bare face is 0.71 eV. Made ten times faster both ways, it raises the growth a few cycles later from 0.045 to 0.13, the most of 32 tried that pile up no residue. Over the last 20 of 200 more cycles the mean growth is 0.13 with that haste, and 0.045 without."}}, "r²SCAN+rVV10": {"outcomes": {"50 to 250 °C": "no growth of Pt, with solid C favoured", "275 to 300 °C": "self-limited growth, with solid C favoured", "325 to 650 °C": "self-limited growth"}, "°C": [100, 150, 200, 250, 300, 350, 400], "Pt in a cycle": [0, 0, 0.0061, 0.13, 1.5, 1.7, 1.5], "Pt from the precursor alone, with no sink for its carbon": [0, 0, 0, 0, 0, 0.046, 0.16], "Pt from the precursor alone, if its residues can form solids, and its carbon graphite, with no barrier": [0, 0.28, 4.6, 66, 580, 3700, 17000], "C left in broken ligands by its first dose": [14, 14, 8.9, 11, 11, 9.6, 6.6], "at_250_°C_where_the_cycles_give_no_growth": {"left_on_each_nm2": {"CH2C*": 4.7, "CH*": 0.21, "C*": 0.15, "O*": 0.084}, "most_limiting_step": "OH* + C* → COH*, in the dose and purge of H2O. Its barrier on the bare face is 0.84 eV. Made ten times faster both ways, it raises the growth a few cycles later from 0.13 to 0.68, the most of 30 tried that pile up no residue. Over the last 20 of 200 more cycles the mean growth is 0.68 with that haste, and 0.13 without."}}, "optB88-vdW": {"outcomes": {"50 to 225 °C": "no growth of Pt, with solid C favoured", "250 to 325 °C": "self-limited growth, with solid C favoured", "350 °C": "self-limited growth", "375 to 650 °C": "unlimited growth, with solid C favoured"}, "°C": [100, 150, 200, 250, 300, 350, 400], "Pt in a cycle": [0, 0, 0.011, 0.17, 1.1, 4.0, 3.7], "Pt from the precursor alone, with no sink for its carbon": [0, 0.0085, 0, 0, 0.048, 0.55, 1.2], "Pt from the precursor alone, if its residues can form solids, and its carbon graphite, with no barrier": [0, 0.018, 0.24, 39, 320, 6200, 60000], "C left in broken ligands by its first dose": [15, 14, 8.6, 9.8, 9.4, 6.2, 4.0], "at_225_°C_where_the_cycles_give_no_growth": {"left_on_each_nm2": {"CH2C*": 4.9, "CH*": 0.082, "C*": 0.055}, "most_limiting_step": "OH* + C* → COH*, in the dose and purge of H2O. Its barrier on the bare face is 0.71 eV. Made ten times faster both ways, it raises the growth a few cycles later from 0.045 to 0.11, the most of 34 tried that pile up no residue. Over the last 20 of 200 more cycles the mean growth is 0.12 with that haste, and 0.045 without."}}, "RPBE": {"outcomes": {"50 to 650 °C": "no growth of Pt"}, "°C": [100, 150, 200, 250, 300, 350, 400], "Pt in a cycle": [0, 0, 0, 0, 0, 0, 0], "Pt from the precursor alone, with no sink for its carbon": [0, 0, 0, 0, 0, 0, 0], "Pt from the precursor alone, if its residues can form solids, and its carbon graphite, with no barrier": [0, 0, 0, 0, 0, 0, 0], "C left in broken ligands by its first dose": [0, 0, 0, 0, 0, 0, 0], "at_400_°C_where_the_cycles_give_no_growth": {"left_on_each_nm2": {"O*": 0.097}}}, "rev-vdW-DF2, if every adsorbate crowds every other": {"50 to 450 °C": "no growth of Pt, with solid C favoured", "475 °C": "self-limited growth, with solid C favoured", "500 to 650 °C": "self-limited growth"}}, "one_simulated_cycle": {"about": "Cycle 3 of rev-vdW-DF2's simulation at 375 °C, on each nm². Only the largest amounts are given.", "doses": [{"dose": "Pt(acac)2", "gases_given_off_less_taken_up": {"H2(g)": 5.2, "CO(g)": 2.6, "Pt(acac)2(g)": -1.1, "CO2(g)": 0.82, "Hacac(g)": 0.52, "C2H2(g)": 0.3, "H2O(g)": 0.043}, "left_after_its_purge": {"C*": 3.8, "CHC*": 0.14, "C2*": 0.14, "CH*": 0.066, "CH2C*": 0.051}}, {"dose": "H2O", "gases_given_off_less_taken_up": {"H2(g)": 6.7, "H2O(g)": -6.6, "CO(g)": 3.4, "CO2(g)": 1.2, "C2H2(g)": 0.0064}, "left_after_its_purge": {"O*": 0.86}}]}, "simulated_window_up_to_400_°C": {"rev-vdW-DF2": "350 to 400 °C", "r²SCAN+rVV10": "325 to 400 °C", "optB88-vdW": "350 °C", "RPBE": "none", "agreement": "The functionals disagree on whether there is one.", "rev-vdW-DF2, if every adsorbate crowds every other": "none", "rev-vdW-DF2, if the steps whose tops weren't found have no barrier": "350 to 400 °C", "what the precursor's own deposition leaves of each window if its carbon can also become graphite with no barrier": {"rev-vdW-DF2": "none", "r²SCAN+rVV10": "none", "optB88-vdW": "none"}, "caveat": "Within rev-vdW-DF2's window, a long dose of the precursor by itself favours solid C. It might go on decomposing on that solid, which the model can't show, so a real window may end far lower.", "solids_within_a_cycle": "At 375 °C rev-vdW-DF2 favours solid C after Pt(acac)2, by 1.14 eV an atom. The model keeps such atoms on top, for another dose to remove, so a real film may be less pure, or that solid.", "self-limited growth, without the window's other conditions": {"rev-vdW-DF2": "250 to 400 °C", "r²SCAN+rVV10": "275 to 400 °C", "optB88-vdW": "250 to 350 °C", "RPBE": "none"}}}